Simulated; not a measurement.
{"formula": "GaCr3VSe8", "space_group": "R3m", "property": "phonon spectrum", "method": {"name": "harmonic phonons by finite displacements in r²SCAN", "program": "Our DFT code for the forces and phonopy 4.13 for the interpolation, with our own scripts for the force constants and sums", "known_error": "In our tests of r²SCAN, 11 of 136 crystals with a measured structure had an imaginary mode, and in 7 crystals whose lowest mode was at 20i to 73i cm⁻¹, VASP's lay within 9 cm⁻¹ of it."}, "notes": ["The force constants are from frozen waves at 4 distinct wavevectors, on a superlattice that is at least 14 Å across.", "The electrons are smeared by 0.15 eV, which weakens any anomaly that comes from the Fermi surface.", "The zone's boundary is listed only where a wave doubles the cell.", "The k-points can move a metal's low modes far: in our tests a denser mesh raised one by half in one metal, and made a large imaginary one real in another.", "The dispersion's lines are in the reciprocal axes of the conventional cell, and run from Γ up to the wave that doubles the primitive cell. A point with * is interpolated, which is least sure for the lowest branches, and can make a real mode imaginary.", "A negative frequency is an imaginary one.", "Wavevectors q are in the reciprocal axes of the conventional cell.", "The remaining notes are on the crystal's structure and ground state.", "Without a U, r²SCAN can turn an insulating sulfide or selenide with moments into a metal, as r²SCAN did GaV₄S₈ in our tests, though most such metals had no gap in HSE06 either.", "r²SCAN can give a metal moments that are too large, or that the real one lacks, and can choose the wrong order."], "caution": "Some of these results are doubtful; see the notes after them.", "values": {"has_imaginary_modes": true, "most_imaginary_frequency_cm-1": -239, "most_imaginary_at": "q = (1/2, 0, 1/2)", "highest_frequency_cm-1": 290, "optical_frequencies_at_gamma_cm-1": [-161, -161, 81, 81, 92, 104, 104, 105, 134, 134, 134, 139, 139, 140, 149, 149, 168, 168, 174, 182, 191, 191, 216, 225, 226, 228, 228, 231, 231, 239, 242, 242, 275, 275, 285, 290], "frequencies_at_zone_boundary_cm-1": {"q = (1/2, 0, 1/2)": [-239, -128, 49, 50, 70, 75, 82, 102, 108, 114, 117, 117, 122, 135, 145, 145, 149, 152, 158, 159, 162, 166, 178, 181, 189, 198, 217, 224, 229, 232, 236, 240, 241, 248, 254, 263, 269, 281, 284], "q = (0, 1/2, 1)": [-205, -153, 64, 67, 75, 80, 91, 98, 110, 114, 120, 121, 123, 128, 138, 141, 146, 151, 155, 162, 165, 165, 180, 182, 188, 196, 217, 226, 231, 233, 233, 239, 240, 249, 253, 264, 269, 273, 281], "q = (0, 0, 3/2)": [-171, -171, 49, 49, 85, 88, 88, 96, 107, 107, 117, 121, 132, 132, 146, 146, 147, 150, 150, 150, 160, 160, 183, 183, 188, 195, 221, 228, 228, 234, 234, 235, 240, 240, 251, 271, 271, 282, 289]}, "dispersion_cm-1": {"(ζ, 0, 0)": {"ζ = 0": [-161, -161, 0, 0, 0, 81, 81, 92, 104, 104, 105, 134, 134, 135, 139, 139, 140, 149, 149, 168, 168, 174, 182, 191, 191, 216, 225, 226, 228, 228, 231, 231, 239, 242, 242, 275, 275, 285, 290], "ζ = 1/2*": [-231, -134, 55, 57, 75, 77, 84, 95, 106, 111, 115, 119, 122, 138, 143, 144, 149, 154, 157, 158, 162, 165, 179, 182, 189, 197, 217, 225, 229, 233, 235, 240, 241, 249, 253, 263, 269, 279, 283], "ζ = 3/4*": [-204, -147, 46, 57, 78, 82, 90, 93, 102, 105, 115, 127, 129, 132, 141, 146, 149, 150, 155, 156, 162, 163, 181, 183, 188, 198, 223, 225, 226, 233, 234, 238, 240, 246, 249, 267, 272, 282, 284], "ζ = 3/2": [-205, -153, 64, 67, 75, 80, 91, 98, 110, 114, 120, 121, 123, 128, 138, 141, 146, 151, 155, 162, 165, 165, 180, 182, 188, 196, 217, 226, 231, 233, 233, 239, 240, 249, 253, 264, 269, 273, 281]}, "(ζ, ζ, 0)": {"ζ = 0": [-161, -161, 0, 0, 0, 81, 81, 92, 104, 104, 105, 134, 134, 135, 139, 139, 140, 149, 149, 168, 168, 174, 182, 191, 191, 216, 225, 226, 228, 228, 231, 231, 239, 242, 242, 275, 275, 285, 290], "ζ = 1/4*": [-214, -158, 46, 62, 72, 81, 85, 94, 100, 105, 115, 118, 127, 140, 142, 145, 149, 153, 156, 157, 166, 167, 178, 182, 189, 198, 215, 228, 230, 231, 234, 239, 242, 247, 253, 265, 273, 275, 283], "ζ = 1/3*": [-201, -175, 59, 69, 78, 84, 88, 90, 103, 109, 114, 121, 125, 134, 141, 145, 150, 153, 156, 161, 163, 165, 178, 184, 187, 195, 214, 229, 230, 231, 234, 238, 242, 250, 254, 266, 269, 272, 281], "ζ = 1/2": [-205, -153, 64, 67, 75, 80, 91, 98, 110, 114, 120, 121, 123, 128, 138, 141, 146, 151, 155, 162, 165, 165, 180, 182, 188, 196, 217, 226, 231, 233, 233, 239, 240, 249, 253, 264, 269, 273, 281]}, "(0, 0, ζ)": {"ζ = 0": [-161, -161, 0, 0, 0, 81, 81, 92, 104, 104, 105, 134, 134, 135, 139, 139, 140, 149, 149, 168, 168, 174, 182, 191, 191, 216, 225, 226, 228, 228, 231, 231, 239, 242, 242, 275, 275, 285, 290], "ζ = 3/4*": [-166, -166, 32, 32, 57, 88, 89, 89, 101, 101, 112, 131, 135, 135, 140, 140, 143, 152, 152, 162, 163, 163, 185, 186, 186, 206, 223, 228, 228, 231, 233, 233, 241, 241, 246, 273, 273, 285, 288], "ζ = 3/2": [-171, -171, 49, 49, 85, 88, 88, 96, 107, 107, 117, 121, 132, 132, 146, 146, 147, 150, 150, 150, 160, 160, 183, 183, 188, 195, 221, 228, 228, 234, 234, 235, 240, 240, 251, 271, 271, 282, 289]}}, "density_of_states": {"bin_width_cm-1": 20, "percent_of_modes": [0, 1, 3, 5, 7, 8, 8, 14, 7, 8, 2, 14, 8, 7, 3], "percent_imaginary": 5.1}, "mean_frequency_cm-1": null, "zero_point_energy_meV_per_atom": null, "vibrational_entropy_J_per_K_mol_atoms": null, "isochoric_heat_capacity_J_per_K_mol_atoms": null}, "structure": {"cell": {"a": 7.368, "c": 17.871}, "sites": [["Ga", "3a", 0, 0, 0], ["Cr", "9b", 0.1573, 0.8427, 0.4585], ["V", "3a", 0, 0, 0.6046], ["Se", "3a", 0, 0, 0.3775], ["Se", "3a", 0, 0, 0.8647], ["Se", "9b", 0.1518, 0.8482, 0.708], ["Se", "9b", 0.1684, 0.8316, 0.2035]], "relaxed_in": "r²SCAN", "starting_structure": "a calculated one from the Materials Project"}, "ground_state": {"method": "r²SCAN", "program": "our DFT code", "energy_above_hull_meV_per_atom": 10, "magnetic_order": "ferromagnetic"}, "notes_on_the_results": {"notes": ["The imaginary modes weren't calculated again with more k-points, although too few can make one where the bands are steep.", "There are imaginary modes at 4 of the 4 wavevectors that were calculated. The lowest calculated mode is 239i cm⁻¹ at q = (1/2, 0, 1/2). It has 74% of its kinetic energy on V and 20% on Se, and moves the atoms mostly perpendicular to c. V moves furthest. So in r²SCAN the crystal would distort at 0 K, but that functional can invent such a mode in a magnetic metal. In our test it gave a stable ferromagnet (hcp Co) a mode of about 250i cm⁻¹ in two codes, where PBEsol has a real one at 266 cm⁻¹.", "The sums over the modes don't count as values, since they need every mode to be real. With every imaginary mode, which is 5.1% of all, taken as a real one of the same size, the sums over the zone give a mean frequency of 172 cm⁻¹, a zero-point energy of 32.0 meV per atom, and at 298 K an entropy of 32.6 and a heat capacity of 23.4 J/(K·mol of atoms). The lowest gap in the spectrum runs from 254 to 263 cm⁻¹.", "The forces are those of its calculated ferromagnetic order at 0 K.", "The remaining notes are on the crystal's structure and ground state.", "The gap depends on the magnetic order: on the k-points of the final runs in r²SCAN, an order with opposed spins at +12.8 meV per Cr or V atom has a gap of about 0.4 eV, where the given order has none.", "The V ions lie on a symmetry axis and, by a rough count from the net moment, may have their d level partly filled, and no run started from a Jahn–Teller distortion that alternates from ion to ion. So r²SCAN could have missed a gap that needs such a distortion, or an order of the orbitals or charges."]}, "run_times": {"this_property": ["Our DFT code, r²SCAN single point, 77 runs (spin-polarised): from 26 s (13 atoms, 6×6×6 k-mesh) to 5.3 min (26 atoms, 108 k-points) on 16 vCPUs, summing to 4.1 h.", "phonopy, phonon spectrum and thermal properties from given force constants (13 atoms): 2 s on 4 vCPUs (Intel Xeon).", "phonopy, phonon density of states from given force constants (13 atoms): 2 s on 4 vCPUs (Intel Xeon).", "phonopy, phonon dispersion from given force constants (13 atoms): 2 s on 4 vCPUs (Intel Xeon).", "Together these used 66 vCPU-hours."]}}